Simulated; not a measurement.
{"material": "amorphous Ge₃₀As₂₁Se₄₉", "nominal_atomic_percent": {"As": 21.0, "Ge": 30.0, "Se": 49.0}, "how_its_cells_were_made": "A learned potential (a NEP) cooled 6 melts of about 100 atoms (starting temperature 1200 K) at 0.7 K/ps, under 0.3 GPa, and another, PET-MAD, annealed them. VASP, in r²SCAN+rVV10 without spin, then relaxed each glass's atoms and volume at 0 K. The melts were cooled under a load, which was chosen to bring six trial glasses near their measured densities. So fast a quench leaves more disorder than a real glass has, and the composition may really crystallise or unmix.", "cell": "Number 4 of 6. One cell's values scatter about the glass's.", "atoms_in_the_cell": {"As": 22, "Ge": 31, "Se": 51}, "structure": {"method": "A learned potential's quench, last relaxed in r²SCAN+rVV10 by our DFT code.", "cubic_cell_side_angstrom": 14.342, "positions_angstrom": {"As": [[11.85, 7.02, 10.59], [2.63, 7.82, 4.03], [9.59, 8.38, 13.98], [3.98, 3.37, 14.31], [9.87, 6.42, 2.75], [8.6, 13.71, 14.09], [0.63, 2.34, 1.53], [8.12, 10.15, 0.55], [2.27, 11.92, 9.6], [9.6, 14.33, 9.55], [9.05, 2.64, 0.57], [10.54, 9.38, 5.74], [11.54, 11.5, 4.93], [10.7, 2.72, 6.9], [11.37, 1.63, 3.63], [12.34, 9.01, 12.03], [4.88, 5.23, 12.99], [4.52, 9.36, 4.68], [3.37, 11.4, 5.52], [9.85, 1.26, 12.98], [3.99, 6.29, 2.41], [12.09, 3.51, 5.06]], "Ge": [[6.48, 7.69, 10.0], [13.26, 7.39, 8.59], [11.55, 1.22, 8.62], [11.31, 8.19, 3.7], [12.74, 8.61, 6.49], [1.5, 12.74, 1.73], [2.49, 2.79, 7.88], [4.99, 9.91, 2.32], [11.22, 12.39, 7.23], [1.32, 11.79, 11.95], [0.48, 10.32, 8.89], [4.79, 12.33, 13.56], [1.99, 0.93, 5.58], [11.27, 2.98, 1.57], [4.41, 5.08, 5.62], [3.91, 1.98, 12.14], [8.25, 2.08, 6.26], [7.88, 1.77, 9.72], [1.74, 9.16, 0.44], [10.02, 11.17, 1.79], [10.06, 4.96, 4.71], [10.31, 4.66, 8.49], [12.86, 10.71, 10.33], [5.76, 11.06, 8.67], [13.65, 0.87, 3.02], [1.78, 5.63, 1.38], [4.82, 7.96, 7.13], [13.92, 4.16, 9.83], [7.72, 7.26, 12.85], [3.4, 12.97, 3.43], [5.07, 13.58, 10.8]], "Se": [[5.76, 0.24, 13.04], [0.48, 4.28, 2.88], [7.17, 8.93, 2.37], [2.5, 6.51, 6.02], [1.34, 9.47, 12.46], [13.4, 5.15, 7.74], [10.03, 9.74, 12.06], [4.69, 3.45, 7.3], [0.38, 13.8, 4.69], [13.6, 5.7, 11.61], [9.42, 12.11, 3.91], [7.1, 9.12, 8.11], [8.23, 6.28, 10.71], [4.18, 4.16, 3.49], [8.18, 0.71, 1.71], [1.87, 4.38, 13.72], [12.56, 2.31, 10.48], [13.44, 12.61, 11.72], [1.94, 3.85, 9.93], [14.23, 10.54, 6.58], [10.89, 10.79, 9.01], [7.86, 3.7, 8.29], [10.81, 12.83, 0.27], [4.08, 8.82, 0.38], [2.5, 0.4, 7.84], [0.25, 7.37, 0.86], [8.12, 2.58, 11.95], [9.84, 6.28, 6.66], [9.12, 13.49, 7.35], [4.58, 6.61, 9.2], [8.19, 3.56, 4.3], [3.8, 10.08, 9.65], [1.11, 3.1, 5.99], [13.38, 7.34, 4.56], [6.13, 8.86, 12.02], [13.56, 13.39, 1.44], [13.05, 2.49, 0.06], [6.92, 5.57, 14.27], [5.41, 12.24, 6.57], [3.89, 0.85, 4.12], [5.32, 3.75, 11.13], [6.26, 6.49, 5.74], [2.35, 13.18, 13.71], [12.99, 13.85, 7.83], [5.69, 1.0, 9.23], [5.28, 12.33, 1.91], [11.92, 9.76, 1.98], [1.12, 10.46, 2.28], [7.04, 12.15, 10.29], [11.61, 5.36, 1.46], [1.14, 8.05, 9.13]]}}, "density": {"method": "The volume that VASP's r²SCAN+rVV10 gave after the learned potential's quench.", "known_error": "It was about 4% under the measured density in 32 chalcogenide glasses and films.", "g_per_cm3": 4.46}, "thermal_conductivity": {"method": "Calculated by the harmonic theory of Allen and Feldman, in r²SCAN+rVV10 without spin, by our plane-wave PAW DFT code. That relaxed the cell's atoms again at its volume, to 0.003 eV/Å, and found its force constants by perturbation theory, at 300 eV and Γ. They were interpolated to 4×4×4 wavevectors, with the long-ranged forces of the Born charges. A mode's diffusivity sums its couplings to the others by the heat flux, and we gave that sum's delta function a Gaussian's standard deviation of 0.41 meV, which is four spacings of the lower half of the modes. The modes have Bose–Einstein statistics, and the structure is frozen at every temperature. Anharmonicity, the long free paths of sound waves, any electrons' heat and a film's interfaces are left out.", "known_error": "It usually reads low, and it failed its check on changes. For about 35 chalcogenide glasses and films at room temperature, it gave a median of about 0.75 of the measured value, and 0.6 to 1.15 for eight in ten. Most bulk selenides read about 0.7, as did Ge₂Sb₂Te₅, the best-measured film, while one laboratory's films and two Te-rich glasses mostly read high. It followed the changes among bulk Ge–Ga–Se glasses, but among like tellurides it did worse than assuming none. Other temperatures are unchecked, and many such glasses soften or crystallise below 600 K.", "at_300_k_w_per_m_k": 0.171, "along_x_y_and_z_at_300_k_w_per_m_k": [0.144, 0.188, 0.182], "by_temperature_w_per_m_k": {"100 K": 0.151, "150 K": 0.162, "200 K": 0.167, "250 K": 0.17, "300 K": 0.171, "400 K": 0.172, "500 K": 0.173, "600 K": 0.174}}, "dielectric_response": {"method": "Perturbation theory in r²SCAN+rVV10 by our DFT code, on one shifted k-point, with the ions' part from the harmonic modes at Γ. One soft mode can dominate that part in a cell.", "known_error": "These weren't checked against measurements, and defect levels in a quenched cell's gap can inflate them. In 99 chalcogenide cells the electronic constant was a median 6% above that of a method in VASP, and the static one 9%. In this cell, the program warned that the k-points may be too few for this response.", "electronic_dielectric_constant": 9.29, "static_dielectric_constant": 13.0, "mean_born_charges_e": {"As": 0.41, "Ge": 2.09, "Se": -1.45}}, "run_times": ["r²SCAN+rVV10 relaxation, perturbation theory with a field and Allen–Feldman sums in our DFT code (104 atoms): 1,086 s on 16 vCPUs (AMD EPYC)."]}